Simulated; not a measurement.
{"formula": "MgFeAlCr3O8", "space_group": "P1", "property": "magnetic ground state among collinear orders", "method": {"name": "r²SCAN+U (U = 2.5 eV on Fe and 1 eV on Cr)", "program": "dft", "known_error": "On oxides and halides with a U in our tests, it told rightly whether a magnet has a net moment or is an antiferromagnet in 158 of 184, missed measured ordered moments by 0.3 μB on average, and gave an order to 10 of 11 that really have none. Its competing phases and elements may have used any of our builds. Put on one zero, their energies agreed within 0.13 meV per atom in nine of ten, but about one magnetic run in fifty ended in another state."}, "notes": ["The moments are spins alone, and a site's is that within a sphere whose radius is about 0.4 of its atom's shortest bond.", "A label such as Cr2 counts that element's sites, in the structure's order.", "In our tests on oxides, the gap in r²SCAN with a U missed measured ones by 0.5 eV on average, and was about as often too wide as too narrow.", "With a U, an order of the d orbitals can distort a crystal far more than it really does."], "caution": "Some of these results are doubtful; see the notes after them.", "structure": {"cell": {"a": 5.839, "b": 5.862, "c": 5.866, "alpha": 60.04, "beta": 60.52, "gamma": 89.72}, "sites": [["Mg", "1a", 0, 0, 0], ["Fe", "1a", 0.2434, 0.7534, 0.499], ["Al", "1a", 0.6239, 0.3755, 0.2494], ["Cr", "1a", 0.1236, 0.3758, 0.2487], ["Cr", "1a", 0.6241, 0.8767, 0.7475], ["Cr", "1a", 0.6258, 0.374, 0.746], ["O", "1a", 0.3842, 0.611, 0.777], ["O", "1a", 0.3951, 0.611, 0.2221], ["O", "1a", 0.3972, 0.1678, 0.2205], ["O", "1a", 0.4101, 0.1461, 0.7083], ["O", "1a", 0.8322, 0.603, 0.7901], ["O", "1a", 0.8539, 0.5895, 0.2683], ["O", "1a", 0.8551, 0.1419, 0.2699], ["O", "1a", 0.868, 0.1361, 0.7221]], "relaxed_in": "r²SCAN+U (U = 2.5 eV on Fe and 1 eV on Cr)", "starting_structure": "a calculated one from the Materials Project"}, "values": {"magnetic_order": "antiferromagnetic", "kind_of_order_is_decided_in_this_method": true, "net_moment_μB_per_formula_unit": 0.0, "site_moments_μB": {"Fe": [3.31, -3.31], "Cr2": [2.45, -2.45], "Cr1": [2.44, -2.44], "Cr3": [2.43, -2.43], "O3": [0.03, -0.03], "O5": [0.04, -0.04], "O2": [0.03, -0.03]}, "list_of_orders": [{"order": "the ground state's order (spins opposed in 1/3 of the Cr–Cr pairs at 2.96 Å, 3/4 of the Cr–Fe pairs at 3.42 Å and 4/5 at 3.47 Å)", "energy_meV_per_magnetic_atom": -24}, {"order": "spins opposed in 2/3 of the Cr–Cr pairs at 2.96 Å, 3/4 of the Cr–Fe pairs at 3.42 Å and 3/5 at 3.47 Å", "energy_meV_per_magnetic_atom": -23}, {"order": "Cr opposed to Fe (spins opposed in none of the Cr–Cr pairs at 2.96 Å, all of the Cr–Fe pairs at 3.42 Å and all at 3.47 Å)", "energy_meV_per_magnetic_atom": -22}, {"order": "parallel spins", "energy_meV_per_magnetic_atom": 0}]}, "ground_state": {"method": "r²SCAN+U", "program": "dft", "energy_above_hull_meV_per_atom": 4}, "notes_on_the_results": {"notes": ["By their coarse meshes of k-points, the list's energies can be several meV off.", "The crystal's structure is within 0.1 Å of space group R3m.", "The crystal's relaxation began in space group R3m with 14 atoms in the primitive cell, and didn't keep that symmetry.", "Spins are opposed in all of the Cr2–Cr3 pairs at 2.91 Å and in all of the Cr1–Cr3 pairs at 2.93 Å.", "This is the lowest state found from 20 collinear starts. The list's distances and energies, per Fe or Cr atom, are from rougher runs with fewer k-points, on the structure relaxed from parallel spins. With the two compared states relaxed and with the full k-points, this state lies 27 meV per Fe or Cr atom below parallel spins. In rougher runs, whose k-points may differ, another magnetic order lies only 1.9 meV per Fe or Cr atom above the one that is given, and has a gap in r²SCAN+U that is about 0.3 eV narrower. The list leaves out further states, from −22 up.", "The electrons with a U may settle in several states, and this is the lowest that a search found in this cell. The orbitals with a U have less symmetry than the starting structure, and the atoms were free to follow. A run that starts from free atoms' orbitals, with high parallel spins, ends instead in a metal. That lies 52 meV per atom above the lowest state that a search of the orbitals finds, with both on a starting guess that a learned potential had relaxed and DFT hadn't."]}}